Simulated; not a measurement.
{"formula": "PuMgSnH", "space_group": "P4/nmm", "property": "band gap", "method": {"name": "HSE06, without phonons or spin–orbit coupling", "program": "dft", "known_error": "In our tests HSE06 closed several narrow gaps, of up to 0.3 eV, and an optical one of 0.75 eV. A zero can also be false where the real crystal has a lower symmetry."}, "notes": ["The run keeps the crystal's symmetry, so it could miss a gap that needs orbitals or charges to order.", "The remaining notes are on the crystal's structure and ground state.", "A partly filled 5f shell has several states in r²SCAN, and a calculation can end in one that is up to 0.1 eV per atom above the lowest, with another gap and another ranking of the magnetic orders. In our tests, r²SCAN's volumes for metals with moments on plutonium ran from 6% too small to 10% too large.", "The ground state's moments on plutonium are the spins alone, without the orbital moments that spin–orbit coupling brings. The real moments on plutonium, and their order, may be quite different, and in many such metals they vanish.", "DFT can miss strong correlation in the 5f bands of plutonium, so the real states at the Fermi level may be quite different.", "r²SCAN can give a metal moments that are too large, or that the real one lacks, and can choose the wrong order."], "caution": "The crystal's structure or ground state is in some doubt; see the notes after the results.", "values": {"band_gap_eV": 0.0}, "structure": {"origin_choice": 2, "cell": {"a": 4.376, "c": 8.298}, "sites": [["Pu", "2c", 0.25, 0.25, 0.3756], ["Mg", "2a", 0.75, 0.25, 0], ["Sn", "2c", 0.25, 0.25, 0.7725], ["H", "2b", 0.75, 0.25, 0.5]], "relaxed_in": "r²SCAN", "starting_structure": "a calculated one from the Alexandria database"}, "ground_state": {"method": "r²SCAN", "program": "dft", "energy_above_hull_meV_per_atom": 0, "band_gap_eV": 0.0, "band_gap_with_spin_orbit_eV": 0.0, "magnetic_order": "antiferromagnetic"}, "notes_on_the_results": {"notes": ["The remaining notes are on the crystal's structure and ground state.", "In its magnetic order, a distortion shifts atoms by up to 0.04 Å, which is averaged out in the structure that is given.", "Spin–orbit coupling takes the ground state's density of states at the Fermi level from 0.53 to 0.73 per eV per atom. So large a change may come from a sharp peak, and is then unreliable."]}, "run_times": {"this_property": ["HSE06 single point with band energies (32 atoms, 18 k-points, bands at 10 k-points, spin-polarised): 88 min on 32 vCPUs (AMD EPYC).", "PBEsol+U single point, 3 runs (32 atoms, 8 k-points, spin-polarised): 21 s to 1.7 min each on 4 vCPUs, summing to 3.1 min.", "PBEsol+U search for the lowest filling of the orbitals (32 atoms, 8 k-points, spin-polarised, light settings): 2.9 min on 16 vCPUs (AMD EPYC).", "HSE06 single point with band energies, with its SCF unconverged, 2 runs (32 atoms, 18 k-points, bands at 10 k-points, spin-polarised): 4.0 to 7.7 min each on 32 vCPUs (AMD EPYC).", "Together these used 54 vCPU-hours."]}}